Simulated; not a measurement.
{"formula": "LuCuO2", "space_group": "R-3m", "property": "surface energy and band edges", "of": {"face": "(0 1 -1 5)", "termination": "half a plane of LuO2, with Cu at 1.12 Å beneath it as cut"}, "method": {"name": "r²SCAN on a slab, with HSE06 for the band edges that are marked so", "program": "dft", "known_error": "In our tests on ten faces, ionisation energies were on average 0.4 eV off in HSE06 and 0.8 in r²SCAN, and up to 1.1 and 1.7 too low (MgO), and seven faces' affinities 0.3 and 0.4 eV off on average, and up to 0.9 and 1.2; the surface energy is untested."}, "notes": ["The band edges are the crystal's own, and leave out the face's states in the gap.", "The cut leaves half of one plane on each side, and a face that ends in a whole plane can have very different values.", "The cut breaks 7.7 Lu–O (2.23 Å) and 3.9 Cu–O (1.82 Å) bonds per nm², for the two new faces together.", "The slab is bare and stoichiometric. A learned potential (PET-OMat) chose its cut and starting positions, from which r²SCAN relaxed it, with its middle held. A reconstruction may have been missed.", "The remaining notes are on the crystal's structure and ground state.", "r²SCAN binds monovalent Cu in oxides too weakly against divalent Cu and the metal, by about 0.1 eV for each Cu atom in our test against measurement. So it makes Cu₂O unstable against CuO and Cu, though the real one is stable.", "r²SCAN puts Cu's and Ag's filled d levels too high, so such a compound's gap is typically 0.8 to 1.5 eV too narrow, and can close."], "caution": "Some of these results are doubtful; see the notes after them.", "structure": {"cell": {"a": 3.427, "c": 17.074}, "sites": [["Lu", "3a", 0, 0, 0], ["Cu", "3b", 0, 0, 0.5], ["O", "6c", 0, 0, 0.3937]], "relaxed_in": "r²SCAN", "starting_structure": "a calculated one, made by putting other elements into a structure from the Materials Project or the Crystallography Open Database and relaxing it with the learned potential PET-OMat", "slab": {"atoms": 80, "thickness_A": 22.4, "surface_cell": {"a": 3.43, "b": 15.08, "gamma": 90.0}}}, "values": {"surface_energy_J_per_m2": 1.25, "ionisation_energy_eV": 5.33, "electron_affinity_eV": 2.57, "ionisation_energy_hse06_eV": 6.03, "electron_affinity_hse06_eV": 2.12, "gap_at_face_eV": 1.22, "filled_surface_states_above_valence_top_eV": 0.56, "empty_surface_states_below_conduction_bottom_eV": 0.97, "tensile_surface_stress_averaged_over_directions_N_per_m": 1.0, "outer_atoms_move_out_from_slab_middle_A": {"O": {"least": -0.27, "greatest": -0.07}, "Lu": -0.27}}, "ground_state": {"method": "r²SCAN", "program": "dft", "energy_above_hull_meV_per_atom": 31, "magnetic_order": "none"}, "notes_on_the_results": {"notes": ["Relaxing moves Cu atoms by up to 1.2 Å, so the values are of a face that has rearranged, and may no longer end as it was cut.", "Another cut of this face gives 1.22 J/m²."]}, "run_times": {"this_property": ["The learned potential PET-OMat, first guess at the structure, which DFT may not use (4 atoms): 12 s on 4 vCPUs (AMD EPYC).", "The learned potential PET-OMat, screening and relaxations of candidate slabs, 3 runs (at most 128 atoms): from 40 s (1 face) to 3.6 min (12 faces) on 16 vCPUs, summing to 5.3 min.", "r²SCAN relaxation in a fixed cell (24 atoms, 15 k-points, cell with vacuum, 5 steps): 43 s on 4 vCPUs (Intel Xeon Platinum 8488C).", "r²SCAN relaxation in a fixed cell, 6 runs (cell with vacuum): from 7 s (28 atoms, 9 k-points, 4 steps) to 80 s (80 atoms, 10 k-points, 7 steps) on 16 vCPUs, summing to 2.8 min.", "r²SCAN relaxation in a fixed cell (56 atoms, 9 k-points, cell with vacuum, 5 steps): 4 s on one H100 GPU.", "r²SCAN single point, 10 runs: from 5 s (8 atoms, 99 k-points) to 62 s (28 atoms, 16 k-points, cell with vacuum) on 4 vCPUs, summing to 4.6 min.", "r²SCAN single point, 6 runs (cell with vacuum): from 9 s (56 atoms, 4 k-points) to 2.8 min (80 atoms, 12 k-points) on 16 vCPUs, summing to 4.7 min.", "r²SCAN single point with band energies, 4 runs (cell with vacuum): from 34 s (32 atoms, 24 k-points, bands at 28 k-points) to 2.3 min (80 atoms, 9 k-points, bands at 20 k-points) on 16 vCPUs (Intel Xeon), summing to 5.8 min.", "r²SCAN single point with band energies, 2 runs (4 atoms, bands at 1 k-point): 6 s (196 k-points) and 6 s (108 k-points) on 4 vCPUs (Intel Xeon).", "HSE06 single point with band energies (4 atoms, 196 k-points, bands at 2 k-points): 6 s on 16 vCPUs (AMD EPYC).", "HSE06 single point with band energies (4 atoms, 196 k-points, bands at 1 k-point): 9 s on 16 vCPUs (AMD EPYC).", "HSE06 single point, 4 runs (cell with vacuum): from 17 s (28 atoms, 6 k-points) to 1.9 min (56 atoms, 4 k-points) on 16 vCPUs, summing to 3.7 min.", "Together these used 6.4 vCPU-hours and 4 s of an H100.", "These runs were for 4 cuts of its faces together."]}}